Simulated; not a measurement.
{"formula": "Y0.75Zr0.25B2", "space_group": "P6/mmm", "property": "random alloy", "of": {"alloy": "Y1-xZrxB2", "x": 0.25}, "method": {"name": "r²SCAN on a special quasirandom cell of 60 atoms, at 0 K and without the entropy of mixing", "program": "The DFT code, and icet 4.0 for the arrangement", "known_error": "We have no test on such alloys, and in our tests on eight alloys of two metals, the mixing energy missed the measured or fitted one by 17 meV per atom on average, and by 48 in Cu–Au."}, "notes": ["Neither end member was found to have moments, and the cell was calculated without spin.", "The distances are means over each shared site's 12 nearest atoms.", "The formation energy is relative to hcp Y (ferromagnetic in r²SCAN, unlike the real metal; the moments lower that metal by about 40 meV per Y atom), ω-Zr (lower in r²SCAN than its usual form) and α-rhombohedral B."], "structure": {"cell": {"a": 3.263, "c": 3.786}, "sites": [[{"Y": 0.75, "Zr": 0.25}, "1a", 0, 0, 0], ["B", "2d", "1/3", "2/3", 0.5]], "relaxed_in": "r²SCAN", "starting_structure": "one between the relaxed YB2 and ZrB2, both begun in the structure of YB2, which is a measured one from the Crystallography Open Database"}, "values": {"mixing_energy_meV_per_atom": 18.4, "interaction_parameter_eV_per_shared_site": 0.294, "formation_energy_eV_per_atom": -0.719, "density_g_per_cm3": 5.28, "volume_Å3_per_atom": 11.64, "volume_above_vegards_law_percent": -0.2, "mean_nearest_neighbour_distances_Å": {"Y–B": 2.68, "Zr–B": 2.63}}, "ground_state": {"method": "r²SCAN", "program": "dft", "energy_above_hull_meV_per_atom": 21}, "notes_on_the_results": {"notes": ["The mixing energy takes the end members on the cell's own k-points, and would be 18.4 meV per atom with them on their usual meshes. In our tests on small cells of metals, the k-points left errors of up to 4 meV per atom in the mixing energy.", "The structure is the supercell's average, in YB2's symmetry, and the atoms lie up to 0.10 Å from its sites. A learned potential took the relaxation's first steps, and DFT finished it."]}, "run_times": {"this_property": ["r²SCAN single point, 5 runs (3 atoms): from 3 s (294 k-points, spin-polarised) to 26 s (3,000 k-points) on 4 vCPUs (AMD EPYC), summing to 38 s.", "r²SCAN relaxation, 2 runs (3 atoms): 4 s (1,210 k-points, 5 steps) and 7 s (6,800 k-points, 4 steps) on 4 vCPUs (AMD EPYC).", "r²SCAN single point with band energies (3 atoms, 1,440 k-points, bands at 414 k-points): 4 s on 4 vCPUs (AMD EPYC).", "The learned potential PET-MAD, first guess at the structure, which DFT may not use (3 atoms): 9 s on 4 vCPUs (AMD EPYC).", "r²SCAN single point, 5 runs (3 atoms): from 5 s (7×7×7 k-mesh, spin-polarised) to 34 s (3,000 k-points) on 4 vCPUs (Intel Xeon), summing to 58 s.", "r²SCAN single point (60 atoms, 150 k-points): 64 s on 16 vCPUs (AMD EPYC).", "r²SCAN relaxation, 2 runs (3 atoms, 5 steps): 11 s (1,584 k-points) and 35 s (8,379 k-points) on 4 vCPUs (Intel Xeon).", "r²SCAN relaxation (60 atoms, 4×4×4 k-mesh, 4 steps): 84 s on 16 vCPUs (Intel Xeon).", "r²SCAN single point with band energies (3 atoms, 1,584 k-points, bands at 500 k-points): 9 s on 4 vCPUs (Intel Xeon).", "The learned potential PET-MAD, relaxations of the shaken end members, with the choice of their supercell (60 atoms): 26 s on 4 vCPUs (AMD EPYC).", "icet and the learned potential PET-MAD, search for a special quasirandom structure, and its relaxation to start DFT from (60 atoms): 23 s on 4 vCPUs (AMD EPYC).", "Together these used 54 vCPU-minutes.", "Its runs, timed or not, include those on its pure end members."]}}